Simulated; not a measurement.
{"material": "amorphous Si₂₁S₅₈Se₂₁", "family": "infrared chalcogenide glasses", "design": {"base": "S", "second": "Si", "second_percent": 21, "third": "Se", "third_percent": 21, "fourth": null, "fourth_percent": 0}, "nominal_atomic_percent": {"S": 58.0, "Se": 21.0, "Si": 21.0}, "method": "A learned potential (a NEP) cooled 6 melts of about 100 atoms (starting temperature 1200 K) at 0.7 K/ps, under 0.3 GPa, and another, PET-MAD, annealed them. r²SCAN+rVV10 then relaxed each glass's atoms and volume at 0 K. The melts were cooled under a load, which was chosen to bring six trial glasses near their measured densities. So fast a quench leaves more disorder than a real glass has, and the composition may really crystallise or unmix. VASP then calculated the cells in r²SCAN+rVV10 at one k-point, without spin. A learned potential proposes how the ions follow a strain or a field, and directions in which it slides are pinned. That can leave one cell's modulus a fifth too high. The moduli are Voigt's averages, an upper bound. Neighbours are counted within 0.4 Å of the sum of their covalent radii but not across four-membered rings, and their means are over the atoms. The mean bond length averages each kind of bond's median. The formation energy is from the elements' crystals and molecules, with no correction. The electrons' responses are plain r²SCAN's. The spectrum is of independent electrons on a finer mesh, with the empty bands raised by HSE06's shift. Tauc's line is fitted where α is 100,000 to 400,000 per cm. The index is at 1550 nm, from that spectrum alone. The index leaves out the defects' absorption, below the Tauc gap or under 0.25 eV in r²SCAN. A nearly gapless cell's index can be a fifth from the others'.", "check_against_measurements": {"summary": "Against measurements on chalcogenide films and glasses, this method's mean error, and its root-mean-square error in a change, were: density 3% low and 4% (32 cases, and 1 with no value); Young's modulus 14% low and 20% (32 cases); index 7% high and 11% (18 cases); dielectric constant κ 4% high and 24% (8 cases, and 2 with no value); Tauc gap 22% low and 29% (27 cases). Over amorphous materials of all sorts, they were 1% high and 2% for 50 bond lengths, and 1% high and 13% for 53 coordination numbers. Between like materials the Tauc gap did no better than predicting no change. There were too few cases to judge dielectric constant κ. No formation energy or thermal conductivity was compared.", "properties": {"density": {"bar": "met", "least_change_taken_as_resolved": "10%"}, "Young's modulus": {"bar": "missed, with an error in a change of 20%, against a bar of 13% and 44% for predicting no change", "least_change_taken_as_resolved": "22%"}, "refractive index": {"bar": "missed, with an error in a change of 11%, against a bar of 3.5% and 22% for predicting no change", "least_change_taken_as_resolved": "13%"}, "mean bond length": {"bar": "missed, with an error in a change of 2.7% among films, against a bar of 2% and 22% for predicting no change", "least_change_taken_as_resolved": "4%"}, "mean coordination number": {"bar": "missed, with an error in a change of 13% (15% among films), against a bar of 10% and 69% for predicting no change", "least_change_taken_as_resolved": "17%"}}, "failed": {"Tauc gap, between like materials": "an error in a change of 29%, against a bar of 9% and 24% for predicting no change"}}, "remarks": ["Tauc's line is fitted to the cells' mean r²SCAN spectrum of independent electrons, raised by that much, where α is 100,000 to 400,000 cm⁻¹."], "density_g_per_cm3": {"mean": 2.379, "standard_error": 0.021, "cells": 6}, "youngs_modulus_gpa": {"mean": 9.127, "standard_error": 0.706, "cells": 5}, "refractive_index": {"mean": 1.973, "standard_error": 0.012, "cells": 4}, "static_dielectric_constant": {"mean": 5.056, "standard_error": 0.149, "cells": 4}, "tauc_gap_ev": {"mean": 2.315, "standard_error": 0.069, "cells": 4}, "mean_coordination": {"mean": 2.42, "standard_error": 0.0, "cells": 6}, "mean_bond_length_angstrom": {"mean": 2.167, "standard_error": 0.001, "cells": 6}, "formation_energy_ev_per_atom": {"mean": -0.344, "standard_error": 0.004, "cells": 6}, "neighbours": {"S": {"S": {"number": 0.483, "median_distance_angstrom": 2.06}, "Se": {"number": 0.302, "median_distance_angstrom": 2.228}, "Si": {"number": 1.216, "median_distance_angstrom": 2.137}}, "Se": {"S": {"number": 0.833, "median_distance_angstrom": 2.228}, "Se": {"number": 0.524, "median_distance_angstrom": 2.35}, "Si": {"number": 0.643, "median_distance_angstrom": 2.285}}, "Si": {"S": {"number": 3.357, "median_distance_angstrom": 2.137}, "Se": {"number": 0.643, "median_distance_angstrom": 2.285}}}, "spectrum": {"note": "Near and below the gap it includes the defect states that so fast a quench leaves.", "photon_energy_ev": [1.3, 1.8, 2.3, 2.8, 3.3, 3.8, 4.3, 4.8, 5.3], "epsilon_2": [0.0, 0.0, 0.0, 0.136, 0.855, 1.669, 2.278, 2.869, 3.216]}, "notes_on_the_results": {"remarks": ["Cell 3 gave no elastic constants. They came out unstable, which this method's noise can cause.", "HSE06's highest filled and lowest empty levels at Γ, which may be a defect's, lie 2.49, 2.47, 2.69, 2.90 eV apart in the cells. It puts the six levels on each side of the gap 0.79 eV further apart, on average, than r²SCAN does.", "The cells' own indices are 1.953, 1.980, 2.004, 1.953, and those cells' mean density is 2.373 g/cm³."]}, "run_times": ["melt and quench on a learned NEP in LAMMPS, and an anneal on PET-MAD-S 1.6, 6 runs (100 atoms): 685 to 1,274 s each on 4 vCPUs (AMD EPYC, Intel Xeon).", "r²SCAN+rVV10 relaxation in VASP, 6 runs (100 atoms): 217 to 918 s each on 16 vCPUs (AMD EPYC, Intel Xeon).", "r²SCAN response to a field in VASP, 4 runs (100 atoms): 801 to 1,768 s each on 16 vCPUs (AMD EPYC, Intel Xeon).", "r²SCAN+rVV10 force constants in VASP, 4 runs (100 atoms): 435 to 856 s each on 16 vCPUs (AMD EPYC, Intel Xeon).", "r²SCAN+rVV10 elastic constants in VASP, 5 runs (100 atoms): 698 to 1,050 s each on 16 vCPUs (AMD EPYC, Intel Xeon).", "HSE06 levels in VASP, 4 runs (100 atoms): 144 to 190 s each on 16 vCPUs (AMD EPYC, Intel Xeon).", "r²SCAN optical spectrum in VASP, 4 runs (100 atoms): 377 to 925 s each on 16 vCPUs (AMD EPYC, Intel Xeon).", "r²SCAN+rVV10 elastic constants in VASP, with no result: 759 s on 16 vCPUs (Intel Xeon)."]}